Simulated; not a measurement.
{"formula": "Ir2Al9", "space_group": "P2_1/c", "property": "surface energy and work function", "of": {"face": "(1 1 1)", "termination": "Al, with Al at 0.12 Å and 2 Al at 0.28 Å beneath it as cut"}, "method": {"name": "r²SCAN on a slab", "program": "dft", "known_error": "In our r²SCAN tests, work functions were 0.2 eV too low on average and up to 0.7 (37 faces of 16 crystals), and five elements' mean surface energies within 21% of measurement; compounds' are untested."}, "notes": ["The surface stress is rough: in our test on one face of a metal, it went from 0.8 to 1.9 N/m with the mesh and the thickness.", "The cut breaks 26.4 Al–Al (2.73 to 3.20 Å) and 11.0 Ir–Al (2.53 to 2.59 Å) bonds per nm², for the two new faces together.", "The slab is bare and stoichiometric. A learned potential (PET-OMat) chose its cut and starting positions, from which r²SCAN relaxed it. A reconstruction may have been missed, and no other thickness was tried.", "The values leave out spin–orbit coupling."], "caution": "Some of these results are doubtful; see the notes after them.", "values": {"surface_energy_J_per_m2": 1.31, "work_function_eV": 4.22, "tensile_surface_stress_averaged_over_directions_N_per_m": 1.9, "outer_atoms_move_out_from_slab_middle_A": {"Al": -0.07}}, "structure": {"cell": {"a": 6.356, "b": 6.434, "c": 8.709, "beta": 95.09}, "sites": [["Ir", "4e", 0.2637, 0.1232, 0.8313], ["Al", "2a", 0, 0, 0], ["Al", "4e", 0.0983, 0.7138, 0.2257], ["Al", "4e", 0.2144, 0.1044, 0.5393], ["Al", "4e", 0.3878, 0.6933, 0.4983], ["Al", "4e", 0.4024, 0.0199, 0.2719]], "relaxed_in": "r²SCAN", "starting_structure": "a measured one from the Crystallography Open Database", "slab": {"atoms": 66, "thickness_A": 11.7, "surface_cell": {"a": 9.04, "b": 10.83, "gamma": 111.9}}}, "ground_state": {"method": "r²SCAN", "program": "dft", "energy_above_hull_meV_per_atom": 0, "magnetic_order": "none"}, "notes_on_the_results": {"notes": ["Relaxing forms new Ir–Al bonds of 2.56 Å in place of severed ones.", "It moves Al atoms by up to 1.6 Å, so the values are of a face that has rearranged, and may no longer end as it was cut."]}, "run_times": {"this_property": ["The learned potential PET-OMat, first guess at the structure, which DFT may not use (22 atoms): 10 s on 4 vCPUs (Intel Xeon).", "The learned potential PET-OMat, screening and relaxations of candidate slabs, 4 runs: from 1.8 min (at most 112 atoms, 1 face) to 6.3 min (at most 112 atoms, 12 faces) on 16 vCPUs (AMD EPYC), summing to 15 min.", "r²SCAN relaxation in a fixed cell, 3 runs (cell with vacuum): from 3.9 min (44 atoms, 36 k-points, 5 steps) to 5.5 min (66 atoms, 16 k-points, 7 steps) on 16 vCPUs (AMD EPYC), summing to 14 min.", "r²SCAN single point, 6 runs: from 22 s (22 atoms, 648 k-points) to 76 s (66 atoms, 30 k-points, cell with vacuum) on 16 vCPUs (AMD EPYC), summing to 4.9 min.", "Together these used 9.0 vCPU-hours.", "These runs were for 3 cuts of its faces together."]}}